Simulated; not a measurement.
{"formula": "KH2PO4", "space_group": "I-42d", "property": "relaxed structure and formation energy", "method": {"name": "r²SCAN", "program": "dft", "known_error": "On oxides and halides in our tests, it missed measured formation enthalpies by 0.07 eV per atom and volumes by 1% on average. Its competing phases and elements may have used any of our builds. Put on one zero, their energies agreed within 0.13 meV per atom in nine of ten, but about one magnetic run in fifty ended in another state."}, "notes": ["A learned potential took the relaxation's first steps, and DFT finished it. No distortion of lower symmetry was looked for, except any that an order of spins or orbitals brings, so the crystal may be unstable against one.", "The hull is built from a list of measured and predicted phases of these elements, in the same method. Most of those were relaxed by a learned potential and then loosely by DFT, which in a few left the potential's cell as it was.", "The formation energy leaves out zero-point energy, which matters with so much hydrogen.", "The formation energy is relative to bcc K, H₂ molecules, black P (measured enthalpies usually start from red P or else from white P, which lies higher) and O₂ molecules.", "A real form can lie above another if it is made at high pressure or temperature. DFT can also misrank two forms, as r²SCAN puts rutile above anatase, and hcp Co above bcc.", "The gap in r²SCAN is typically 20 to 30% too narrow, by our tests."], "structure": {"cell": {"a": 7.399, "c": 6.93}, "sites": [["K", "4a", 0, 0, 0], ["H", "8d", 0.3543, 0.25, 0.125], ["P", "4b", 0, 0, 0.5], ["O", "16e", 0.0879, 0.6475, 0.8768]], "relaxed_in": "r²SCAN", "before_relaxation": {"source": "a calculated one from the Materials Project", "space_group": "I-42d", "cell": {"a": 7.564, "c": 7.013}, "sites": [["K", "4a", 0, 0, 0], ["H", "8d", 0.3595, 0.25, 0.125], ["P", "4b", 0, 0, 0.5], ["O", "16e", 0.0901, 0.6429, 0.8769]]}}, "values": {"formation_energy_eV_per_atom": -1.954, "energy_above_hull_meV_per_atom": 10, "cohesive_energy_eV_per_atom": 4.49, "band_gap_eV": 6.45, "gap_is_direct": false, "least_direct_gap_eV": 6.48, "density_g_per_cm3": 2.38, "volume_Å3_per_atom": 11.86, "magnetic_order": "none", "dimensions_of_bonding": 3, "is_polar": false, "nearest_neighbours_Å": {"H–O": 1.2, "P–O": 1.54, "K–O": 2.82}, "neighbours": {"K": "8 O (4 at 2.82 and 4 at 2.88 Å)", "H": "2 O at 1.20 Å (179° apart)", "P": "4 O at 1.54 Å", "O": "1 H at 1.20 Å, 1 P at 1.54 Å and 2 K at 2.82 and 2.88 Å"}, "lowest_mixture_of_other_formulas": [{"formula": "K4(H2P2O7)2·H2O", "space_group": "C2/c", "share_of_atoms": 0.906, "formation_energy_eV_per_atom": -2.033, "structure_is_from": "the Materials Project"}, {"formula": "H2O", "space_group": "Cmc2_1", "share_of_atoms": 0.094, "formation_energy_eV_per_atom": -1.045, "structure_is_from": "the Materials Project"}], "energy_above_that_mixture_meV_per_atom": -13}, "measured": ["Measured at an unlisted temperature, in space group Fdd2: a = 10.440 Å, b = 10.530 Å and c = 6.900 Å (Levy et al., Physical Review 93, 1120, 1954; COD 1008175). The relaxed volume is the same. The relaxed crystal is more symmetric than the measured one: its cell's shape differs by strains of up to 0.6%, and its atoms are displaced by up to 0.19 Å.", "The measured enthalpy of formation is −2.032 eV per atom, from white phosphorus, at 298 K, taken here to be of the form with space group I-42d (assessed by Wagman et al., NBS Technical Note 270-8, 1981). White phosphorus lies well above the black form that is calculated.", "The measured hardness is 1.4 GPa, a Vickers hardness, under about 2 N, at room temperature, by indentation, on a single crystal (Fang and Lambropoulos, Journal of the American Ceramic Society, 2002).", "The measured heat capacity is 14.57 J/(K·mol of atoms), at 298 K (assessed by Wagman et al., NBS Technical Note 270-8, 1981).", "The measured standard entropy is 16.86 J/(K·mol of atoms), at 298 K (assessed by Wagman et al., NBS Technical Note 270-8, 1981).", "The measured spontaneous polarisation is 5 μC/cm², along c, the saturation value, for the crystal whose published structure has space group Fdd2 (quoted by Levitskii et al., arXiv:cond-mat/0008314, 2000). In this crystal's measurements, a, b and c should be those of about 10.44, 10.53 and 6.90 Å. They haven't been renamed to suit the calculated cell, which may name its axes otherwise, as may the papers.", "The measured elastic constants are C₁₁ = 73.1 GPa, C₃₃ = 57.7 GPa, C₄₄ = 12.5 GPa and C₆₆ = 6.4 GPa, at room temperature, by Brillouin scattering, on a single crystal (Bromberek, thesis, 2008).", "A measured enthalpy of formation is usually for about 298 K, and from the elements in their standard states. It includes zero-point motion and the heat that the compound and its elements take up from 0 K, which a calculated formation energy leaves out.", "Measured: band gap 7.6 eV (tetragonal paraelectric).", "Measured: band gap 6.95 eV (298 K).", "Measured: band gap 7.0 eV (298 K).", "Measured: density 2.34 g/cm³ (single crystal).", "Measured: density 2.34 g/cm³ (single crystal, 293 K).", "Measured: density 2.338 g/cm³ (298 K).", "Measured: formation enthalpy -1569 kJ/mol (298 K).", "Measured: formation enthalpy -1568 kJ/mol (298.15 K, National Bureau of Standards evaluation).", "Measured: formation enthalpy -1568.3 kJ/mol (298 K).", "Measured: optical gap 7.0 eV (approximate one-photon absorption edge).", "Measured: volume 12.02 Å³/atom (diffraction)."], "notes_on_the_results": {"notes": ["The crystal lies 10 meV per atom above another structure of this formula, a measured one (COD 1008175) in space group Fdd2. That structure has a formation energy of −1.964 eV per atom and 12.1 Å³ per atom, and is listed with 16 atoms in its primitive cell. On its own mesh of k-points, that structure's gap is 6.3 eV in r²SCAN.", "The relaxed crystal is itself among the listed phases, one from the Materials Project, and the Materials Project or the COD lists a sample in its space group.", "No moments survive from a start with parallel spins.", "The band gap is indirect, from a point near k = (0.28, 0.28, 0) to Γ. The least direct gap lies at Γ. Here k is in the reciprocal axes of the conventional cell."]}, "run_times": {"relaxation_and_ground_state": ["The learned potential PET-MAD, first guess at the structure, which DFT may not use (16 atoms): 14 s on 4 vCPUs (AMD EPYC).", "r²SCAN single point, 2 runs (16 atoms): 10 s (45 k-points, spin-polarised) and 13 s (192 k-points) on 4 vCPUs (AMD EPYC).", "r²SCAN relaxation (16 atoms, 45 k-points, 5 steps): 12 s on 4 vCPUs (AMD EPYC).", "r²SCAN single point with band energies, 2 runs (16 atoms, 45 k-points): 9 s (bands at 10 k-points) and 13 s (bands at 36 k-points) on 4 vCPUs (AMD EPYC).", "Together these used 4.7 vCPU-minutes."]}}